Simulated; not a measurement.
{"formula": "Sr3FeRhO7", "space_group": "I4mm", "property": "altermagnetism and spin splitting", "method": {"name": "r²SCAN+U (U = 2.5 eV on Fe)", "program": "dft", "known_error": "Its classing of a given order agreed with a second analysis for all 137 antiferromagnets in our tests, so it is as sure as the calculated order and structure."}, "notes": ["These values belong to the calculated collinear order, which may well not be the real one, and another order would have others.", "In the calculated order, spins are parallel out to 6.80 Å, and opposed in all of the Fe–Rh pairs at 6.84 Å and in none of the Fe–Fe pairs at 7.73 Å. The real crystal's pattern can be another.", "The remaining notes are on the crystal's structure and ground state.", "r²SCAN+U can choose the wrong magnetic order, or give one to a crystal that really has none."], "caution": "The crystal's structure or ground state is in some doubt; see the notes after the results.", "structure": {"cell": {"a": 3.863, "c": 20.643}, "sites": [["Sr", "2a", 0, 0, 0], ["Sr", "2a", 0, 0, 0.1782], ["Sr", "2a", 0, 0, 0.3703], ["Fe", "2a", 0, 0, 0.5841], ["Rh", "2a", 0, 0, 0.7803], ["O", "2a", 0, 0, 0.4884], ["O", "2a", 0, 0, 0.6839], ["O", "2a", 0, 0, 0.8792], ["O", "4b", 0, 0.5, 0.0871], ["O", "4b", 0, 0.5, 0.2811]], "relaxed_in": "r²SCAN+U (U = 2.5 eV on Fe)", "starting_structure": "a calculated one, made by putting other elements into a structure from the Materials Project or the Crystallography Open Database and relaxing it with the learned potential PET-OMat"}, "values": {"is_altermagnet": false, "largest_spin_moment_within_a_sphere_μB": 3.63}, "ground_state": {"method": "r²SCAN+U", "program": "dft", "energy_above_hull_meV_per_atom": 21, "magnetic_order": "antiferromagnetic", "kind_of_order_is_decided_in_this_method": false}, "notes_on_the_results": {"notes": ["It isn't an altermagnet, since a translation takes one spin's atoms to the other's, which makes the two spins' bands the same at every k-point. None of the orders that were searched is one.", "The remaining notes are on the crystal's structure and ground state.", "The magnetic order is undecided, since the lowest states are too close to rank with confidence.", "The crystal comes out as a metal with its U, which suits insulators: a U favours moments, and an order of charges or orbitals that would open a gap can be missed.", "The ground state leaves out spin–orbit coupling, which is strong on Rh, and can change or remove the moments, and with them the order and any gap."]}}